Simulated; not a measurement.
{"series": "Ir(CH2CHCHCH2)(Cp)* → Ir(cyclo[CCHCHCHCH])(CH2CHCHCH2)* + H* (Cp is cyclopentadienyl, C5H5) on Ir(211)", "what_changes": "the layer that covers the face", "about": "These values are gathered from the members' own records, and the series may have further members that aren't given here. A pair of members is compared in the methods that have both. The methods disagree on it if two put it in opposite orders, each by more than any stated margin, and it's otherwise too close to tell if one is within that margin. Signs are counted likewise. A percentage is null where the mean size is within the margin. Agreement between methods doesn't show that they're right.", "quantities": [{"quantity": "the top above the free molecule, in eV", "methods_and_checks": ["Plane-wave PAW DFT. rev-vdW-DF2 made the structures and vibrations, from starts that learned potentials proposed, and r²SCAN+rVV10, optB88-vdW and RPBE are single points on those structures. optB88-vdW is close kin to rev-vdW-DF2, so their agreement shows little. RPBE has no dispersion, so it binds large fragments too weakly, to the slab and to each other. A star marks what is adsorbed. Energies are electronic, with no zero-point energy unless they say so. PET-MAD ran with D3 dispersion. A covered cell keeps its whole layer, and no barrier to getting through that is counted. Against 15 barriers of small molecules on Ru, Rh, Ir and NiAl, derived from measurements (three are those of functionals that match molecular beams, one of them RPBE), the mean absolute error was 0.41 eV (46% of the mean size) in rev-vdW-DF2, 0.50 (55%) in r²SCAN+rVV10, 0.35 (39%) in optB88-vdW and 0.16 (18%) in RPBE. On average rev-vdW-DF2 put the 7 from the gas 0.56 eV (77%) too low, the 5 splittings on the surface 0.29 eV (31%) too low and the 3 recombinations 0.28 eV (22%) too high. In rev-vdW-DF2, 29 differences between them of over 0.2 eV (0.87 on average) were 58% off, and 86% had the right sign. So rev-vdW-DF2 missed our pass mark (0.2 eV and 25%, with differences under 50% off and 85% right in sign). RPBE met it. Trends between faces are barely tested. No measured case had a halogen, a precursor or a large ligand, or was on Mo or a silicide. That check is of clean faces. Among spectators only two values were checked, water's binding among O on Ru and CO's barrier to burning among O on Rh (with 0.44 of a layer, against the measured 0.5), and the mean absolute error was 0.18 eV (20% of the mean size) in rev-vdW-DF2, 0.33 (37%) in r²SCAN+rVV10, 0.18 (21%) in optB88-vdW and 0.27 (30%) in RPBE. These are too few for a pass."], "members": [{"member": "none", "rev-vdW-DF2": -4.16, "r²SCAN+rVV10": -4.81, "optB88-vdW": -3.95, "RPBE": -1.49}, {"member": "(Cp)*, 3 in the cell, or 1.6 a nm² (Cp is cyclopentadienyl, C5H5)", "note": "Its own record lists doubts.", "rev-vdW-DF2": -2.98, "r²SCAN+rVV10": -3.67, "optB88-vdW": -2.74, "RPBE": 0.48}, {"member": "H*, 10 in the cell, or 5.5 a nm²", "rev-vdW-DF2": -2.68, "r²SCAN+rVV10": -3.32, "optB88-vdW": -2.42, "RPBE": 0.2}, {"member": "CO*, 14 in the cell, or 7.7 a nm²", "rev-vdW-DF2": -1.81, "r²SCAN+rVV10": -2.37, "optB88-vdW": -1.77, "RPBE": 1.86}, {"member": "NH*, 14 in the cell, or 7.7 a nm²", "note": "Its own record lists doubts.", "rev-vdW-DF2": -0.77, "r²SCAN+rVV10": -1.29, "optB88-vdW": -0.67, "RPBE": 2.15}, {"member": "O*, 14 in the cell, or 7.7 a nm²", "rev-vdW-DF2": -1.14, "r²SCAN+rVV10": -1.84, "optB88-vdW": -1.03, "RPBE": 2.03}], "agreement": {"margin": 0.05, "all methods but RPBE": {"on_each_member's_sign": {"agree": 6, "disagree": 0}, "on_each_pair's_order": {"agree": 15, "disagree": 0}}, "all methods": {"on_each_member's_sign": {"agree": 1, "disagree": 5}, "on_each_pair's_order": {"agree": 14, "disagree": 1}}, "r²SCAN+rVV10 against rev-vdW-DF2": {"on_each_member's_sign": {"agree": 6, "disagree": 0}, "on_each_pair's_order": {"agree": 15, "disagree": 0}, "mean_difference": -0.627, "mean_absolute_difference_as_percent_of_the_mean_size": 27.8, "mean_absolute_difference_in_changes_between_members_as_percent_of_their_mean_size": 5.6}, "optB88-vdW against rev-vdW-DF2": {"on_each_member's_sign": {"agree": 6, "disagree": 0}, "on_each_pair's_order": {"agree": 15, "disagree": 0}, "mean_difference": 0.16, "mean_absolute_difference_as_percent_of_the_mean_size": 7.1, "mean_absolute_difference_in_changes_between_members_as_percent_of_their_mean_size": 6.9}, "RPBE against rev-vdW-DF2": {"on_each_member's_sign": {"agree": 1, "disagree": 5}, "on_each_pair's_order": {"agree": 14, "disagree": 1}, "mean_difference": 3.13, "mean_absolute_difference_as_percent_of_the_mean_size": 138.6, "mean_absolute_difference_in_changes_between_members_as_percent_of_their_mean_size": 29.9}}}]}